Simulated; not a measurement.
{"formula": "Rh2IrPt9", "space_group": "P4/mmm", "property": "Mössbauer parameters", "of": {"nucleus": "193Ir"}, "method": {"name": "r²SCAN", "program": "dft", "known_error": "These runs use the DFT code's usual PAW data, as the ground state did."}, "notes": ["The hyperfine field rests on the calculated magnetic order, leaves out its orbital and dipolar parts, which can be as large, and isn't given as a value. It has hardly been tested at this nucleus, and may be several times off.", "Spin–orbit coupling is left out, which can move the gradients at and beside Ir and Pt. In our tests it moved some heavy elements' by next to nothing, and Bi's in Bi₂Se₃ by over half.", "The gradients are those of the magnetic state, whose order, uneven filling of the orbitals or slight distortion can give a site a gradient or an asymmetry that the structure's symmetry forbids.", "The remaining notes are on the crystal's structure and ground state.", "The magnetic orders were compared without spin–orbit coupling, which is strong on Rh, and can change which is lowest."], "caution": "Some of these results are doubtful; see the notes after them.", "values": {"sites": {"Ir": {"isomer_shift_mm_per_s": -0.71, "quadrupole_splitting_mm_per_s": 0.23, "contact_hyperfine_field_T": null}}}, "structure": {"cell": {"a": 3.907, "c": 11.747}, "sites": [["Rh", "2g", 0, 0, 0.3327], ["Ir", "1a", 0, 0, 0], ["Pt", "1c", 0.5, 0.5, 0], ["Pt", "2e", 0, 0.5, 0.5], ["Pt", "2h", 0.5, 0.5, 0.3342], ["Pt", "4i", 0, 0.5, 0.1666]], "relaxed_in": "r²SCAN", "starting_structure": "a calculated one from the Alexandria database"}, "ground_state": {"method": "r²SCAN", "program": "dft", "energy_above_hull_meV_per_atom": 38, "magnetic_order": "ferromagnetic", "kind_of_order_is_decided_in_this_method": false}, "notes_on_the_results": {"notes": ["The parameters are for atoms at rest. Velocities are for the γ ray of 73 keV. The splitting has the sign of eQVzz, for the ground level's tabulated quadrupole moment Q of +751 mb (Stone, IAEA, INDC(NDS)-0833, 2021).", "At Ir, a coarser mesh of k-points changes the quadrupole splitting by 0.08 mm/s.", "So its gradient, in 10²¹ V/m², isn't given as a value: Vzz = +1.50 along c and η = 0.", "At Ir the calculation gives a contact hyperfine field of −10.5 T, counted as positive along the crystal's net spin moment.", "By Löwdin's projections in the DFT code, Ir's d orbitals hold 7.92 electrons, and dxy + dx²−y² − (dxz + dyz)/2 − dz² is +0.02, with z along the axis of Vzz. These counts move charge from anions to cations, so they compare only between sites with like neighbours, and to about 0.03 electron. A positive imbalance makes Vzz more positive, but uneven p orbitals, which aren't counted, often outweigh it.", "The isomer shift is against Ir metal, from the density at the nucleus by a straight line that is fitted to the measured shifts of 7 sites. So few sites make the known error itself unsure, and five of them are complex ions, which we calculated in salts of our own choice.", "The remaining notes are on the crystal's structure and ground state.", "The magnetic order is undecided, since the lowest states are too close to rank with confidence. DFT often gives a metal weak moments that the real one lacks, so this one's may not be real.", "Spin–orbit coupling takes the ground state's largest spin moment from 0.56 to 0.32 μB."]}, "run_times": {"this_property": ["r²SCAN single point with electric field gradients (12 atoms, 1,024 k-points, spin-polarised): 55 s on 16 vCPUs (Intel Xeon).", "r²SCAN single point with electric field gradients on a coarser k-mesh as a check (12 atoms, 486 k-points, spin-polarised): 4.4 min on 4 vCPUs (Intel Xeon).", "r²SCAN single point (12 atoms, 648 k-points, spin-polarised): 44 s on 16 vCPUs (AMD EPYC).", "Together these used 44 vCPU-minutes."]}}